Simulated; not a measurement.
{"formula": "NaYCo2F8", "space_group": "Cmmm", "property": "relaxed structure and formation energy", "method": {"name": "r²SCAN+U (U = 2.3 eV on Co)", "program": "dft", "known_error": "On oxides and halides with a U in our tests, it missed measured formation enthalpies by 0.03 eV per atom and volumes by 1% on average. Its competing phases and elements may have used any of our builds. Put on one zero, their energies agreed within 0.13 meV per atom in nine of ten, but about one magnetic run in fifty ended in another state."}, "notes": ["A learned potential took the relaxation's first steps, and DFT finished it. No distortion of lower symmetry was looked for, except any that an order of spins or orbitals brings, so the crystal may be unstable against one.", "The hull is built from a list of measured and predicted phases of these elements, in the same method. Most of those were relaxed by a learned potential and then loosely by DFT, which in a few left the potential's cell as it was.", "The energies of the metals with a U, and of O₂, F₂ and Cl₂, each have a shift that is fitted to measured formation enthalpies.", "In our tests on fluorides of Cr and Co, the method favoured the metal's higher valence by about 0.2 eV per metal atom, which bears on the energy above the hull.", "A label such as F1 counts that element's sites, in the structure's order.", "The formation energy is relative to bcc Na, hcp Y (ferromagnetic in r²SCAN, unlike the real metal; the moments lower that metal by about 40 meV per Y atom), Co's fitted energy and F₂'s fitted energy.", "Our list of phases has no other structure of this formula, so none was compared.", "Its gap is called direct or indirect in the zone of the magnetic cell, which is twice as large as the crystal's primitive cell and folds its bands.", "In our tests on five chlorides and bromides, the gap in r²SCAN with a U was up to 1.5 eV too narrow. We have tested no fluoride, whose gap may be several eV too narrow.", "r²SCAN+U can choose the wrong magnetic order, or give one to a crystal that really has none."], "caution": "Some of these results are doubtful; see the notes after them.", "structure": {"cell": {"a": 6.965, "b": 7.009, "c": 6.597}, "sites": [["Na", "2a", 0, 0, 0], ["Y", "2d", 0, 0, 0.5], ["Co", "4l", 0, 0.5, 0.2382], ["F", "4i", 0, 0.3179, 0], ["F", "4j", 0, 0.315, 0.5], ["F", "8o", 0.2111, 0, 0.2604]], "relaxed_in": "r²SCAN+U (U = 2.3 eV on Co)", "before_relaxation": {"source": "a calculated one from the Alexandria database", "space_group": "Cmmm", "cell": {"a": 7.046, "b": 7.123, "c": 6.677}, "sites": [["Na", "2a", 0, 0, 0], ["Y", "2d", 0, 0, 0.5], ["Co", "4l", 0, 0.5, 0.238], ["F", "4i", 0, 0.3195, 0], ["F", "4j", 0, 0.3136, 0.5], ["F", "8o", 0.2118, 0, 0.2617]]}}, "values": {"formation_energy_eV_per_atom": -3.117, "energy_above_hull_meV_per_atom": 77, "band_gap_eV": 3.87, "gap_is_direct": false, "least_direct_gap_eV": 3.88, "density_g_per_cm3": 3.94, "volume_Å3_per_atom": 13.42, "magnetic_order": "antiferromagnetic", "kind_of_order_is_decided_in_this_method": true, "net_moment_μB_per_formula_unit": 0.0, "dimensions_of_bonding": 3, "is_polar": false, "nearest_neighbours_Å": {"Co–F": 2.02, "Y–F": 2.16, "Na–F": 2.23}, "neighbours": {"Na": "6 F (2 at 2.23 and 4 at 2.26 Å) [NaF₆ octahedron, angles 81 to 99°]", "Y": "6 F (4 at 2.16 and 2 at 2.21 Å) [YF₆ octahedron, angles 86 to 94°]", "Co": "6 F (4 at 2.02 and 2 at 2.16 Å) [CoF₆ octahedron, angles 74 to 104°]", "F1": "2 Co at 2.02 Å (102° apart) and 1 Na at 2.23 Å", "F2": "2 Co at 2.16 Å and 1 Y at 2.21 Å", "F3": "1 Co at 2.02 Å, 1 Y at 2.16 Å and 1 Na at 2.26 Å"}, "shortest_distances_of_other_pairs_Å": {"Co–Co": 3.14, "Na–Y": 3.3, "Na–Co": 3.82, "Y–Co": 3.89}, "lowest_mixture_of_other_formulas": [{"formula": "CoF2", "space_group": "P4_2/mnm", "share_of_atoms": 0.5, "formation_energy_eV_per_atom": -2.363, "structure_is_from": "the Materials Project"}, {"formula": "NaYF4", "space_group": "P3", "share_of_atoms": 0.5, "formation_energy_eV_per_atom": -4.025, "structure_is_from": "the Materials Project"}], "energy_above_that_mixture_meV_per_atom": 77}, "notes_on_the_results": {"notes": ["Through its 6 F, Na shares edges with 2 Y, and corners with 8 Co. Through its 6 F, Y shares edges with 2 Na, and corners with 8 Co. Through its 6 F, Co shares edges with 2 Co, and corners with 4 Na and 4 Y.", "Occupations of the d shells' natural orbitals, out of 1 for each spin, with U = 2.3 eV on Co: Co, majority 1.00 × 5 and minority 1.00, 0.99, 0.09, 0.08, 0.03.", "The electrons with a U may settle in several states, and this is the lowest that a search found in this cell."]}, "run_times": {"relaxation_and_ground_state": ["The learned potential PET-OMat, first guess at the structure, which DFT may not use (12 atoms): 11 s on 4 vCPUs (AMD EPYC).", "r²SCAN+U single point, 21 runs: from 10 s (12 atoms, 72 k-points, light settings) to 48 s (12 atoms, 256 k-points, spin-polarised) on 4 vCPUs (Intel Xeon), summing to 9.1 min.", "r²SCAN+U single point (24 atoms, 128 k-points, spin-polarised): 24 s on 16 vCPUs (Intel Xeon).", "r²SCAN+U search for the lowest filling of the orbitals, 2 runs (spin-polarised, light settings): 15 s (24 atoms, 12 k-points) and 3.4 min (12 atoms, 3×3×3 k-mesh) on 4 vCPUs (Intel Xeon).", "r²SCAN+U relaxation (12 atoms, 72 k-points, spin-polarised, 6 steps): 14 s on 16 vCPUs (Intel Xeon).", "r²SCAN+U single point with band energies, 2 runs (24 atoms, 128 k-points, spin-polarised): 35 s (bands at 57 k-points) and 43 s (bands at 40 k-points) on 16 vCPUs (Intel Xeon).", "Together these used 82 vCPU-minutes."]}}